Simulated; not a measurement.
{"reaction": "HfCl(OMe)3 → HfCl(OMe)2 + OMe", "what": "Loss of OMe from chlorotrimethoxohafnium as a radical, in the gas", "ligands": {"OMe": "methoxo"}, "about": "Each species is calculated as one uncharged molecule in vacuum, in its lowest form found, whatever its form in a real solid, liquid or vapour. Molecules are chosen to fill series, and some have never been made.", "series": ["Loss of OMe from MCl(OMe)3 as a radical, in the gas", "Loss of X from HfClX3 as a radical, in the gas", "Loss of OMe from Hf(OMe)3Z as a radical, in the gas", "Loss of OMe from Hf(OMe)ₙCl₄₋ₙ as a radical, in the gas"], "method": {"program": "The DFT code, in Gaussian basis sets, with all electrons and scalar relativity (X2C).", "structures": "Shapes, conformers and spins were searched with the learned potential OrbMol-v2. The lowest few of each spin were then relaxed in PBE0-D3(BJ), which also gave the harmonic vibrations. That used x2c-TZVPPall on C and H, and the energies' basis on other atoms.", "energies": "Single points on those structures, each with a search for lower electronic states, in x2c-TZVPPall (quadruple zeta from K on) with added diffuse functions, and with no counterpoise correction. Open shells are unrestricted, and so is a singlet where that lowers it. Each species has the spin that is lowest in ωB97M-V, which is the main method. ωB97M(2) is a double hybrid. Its second-order term can fail badly for a partly filled d shell, above all in the first row.", "CCSD(T)": "On restricted Hartree–Fock orbitals, in x2c-TZVPPall, plus MP2's change on going to x2c-QZVPPall with added diffuse functions. Hf to Hg instead have cc-pwCVTZ-PP and cc-pwCVQZ-PP, with core potentials. The valence is correlated, with any shells just under it, and the rest is frozen. It isn't extrapolated to a complete basis.", "thermal_terms": "An ideal gas at 1 bar, of rigid rotors with PBE0-D3(BJ)'s unscaled harmonic vibrations. The entropy of modes under about 100 cm⁻¹ is damped by Grimme's formula. Only one conformer counts, so entropies and free energies of floppy molecules are rough. All the methods share these terms, and the spin–orbit shift.", "charges_and_bond_orders": "Intrinsic charges and spin populations come from the DFT code's own form of intrinsic atomic orbitals, and bond orders are Wiberg–Mayer indices in similar orbitals.", "spin_orbit_coupling": "Its shift is that of self-consistent two-component PBE0, in a triple-zeta basis with spin–orbit core potentials on heavy atoms. A light degenerate radical has its first-order lowering instead, and a free F, Cl or Br atom has its hydride's shift plus that lowering (an atom's from the DFT code's built-in PBE atom)."}, "check_against_measurements": "This reaction counts as unchecked, as the check had too few cases like it. On 30 measured transition metals' bond enthalpies (nearly all to F, Cl or methyl, and none of them to Zr or Hf), ωB97M-V is off by a mean of 18 kJ/mol (4.8%), and passes the marks that were set beforehand.", "check_of_the_search": "Of 139 random reactions that were searched again, with 2.5 times the effort and other random starts, 0 of 263 species and 2 of 32 saddles came out over 4 kJ/mol lower. The largest fall in a barrier was 41 kJ/mol (13%). The reaction enthalpies moved by a mean of 0.1 kJ/mol (0.04%). That leaves out 1 whose repeat hadn't ended.", "products_less_reactants": {"enthalpy_at_298_K_kJ_per_mol": {"ωB97M-V": 490.7, "PBE0-D3(BJ)": 472.0, "r²SCAN-D4": 469.7, "ωB97M(2)": 495.1, "CCSD(T)": 505.9}, "agreement": "The 5 values agree on its sign. They span 36 kJ/mol, or 7% of ωB97M-V's.", "its_parts_kJ_per_mol": {"ωB97M-V electronic energy": 504.8, "spin–orbit shift": -1.0, "PBE0-D3(BJ) zero-point energy": -13.9, "heating to 298 K": 0.8}, "PBE0-D3(BJ)_entropy_at_298_K_J_per_mol_K": 175, "ωB97M-V_Gibbs_energy_at_1_bar_kJ_per_mol": {"298 K": 439, "500 K": 400, "700 K": 362}, "D3(BJ)_dispersion's_part_of_PBE0's_value_kJ_per_mol": 7.5}, "the_broken_bond_in_PBE0-D3(BJ)": {"ligand": "OMe", "distances_Å": {"Hf–O": 1.898}, "bond_order": 1.02, "relaxed_force_constant_N_per_m": 434, "ligand's_intrinsic_charge_e": -0.35, "ligand's_Bader_charge_e": -0.64, "electronic_energy_to_part_the_unrelaxed_fragments_kJ_per_mol": 516, "their_relaxation_afterwards_kJ_per_mol": {"the rest": -26, "the ligand": -4}}, "ceilings_on_the_rate": {"method": "A rough ceiling, as no path was searched: the equilibrium constant, times the rate at which the two products would rejoin if every collision of hard spheres 5 Å across did so, and at most kT/h. A barrier to rejoining, a change of spin or the need to line up makes the real rate lower, perhaps by powers of ten. It's the forward rate alone, in the high-pressure limit, so a small molecule at a reactor's pressure can be far slower, and a surface far faster. The rates aren't checked against measurements, and an error of 10 kJ/mol changes one 8-fold at 300 °C. The methods share their entropies, whose error can be tenfold too, and isn't in the spread.", "200 °C": {"log10_of_the_rate_per_s": {"ωB97M-V": -34.9, "PBE0-D3(BJ)": -32.8, "r²SCAN-D4": -32.6, "ωB97M(2)": -35.4, "CCSD(T)": -36.6}, "spread_across_methods_in_powers_of_ten": 4.0, "in_ωB97M-V": {"set_by": "the products' parting", "ΔH_kJ_per_mol": 489, "log10_of_the_prefactor_of_exp(−ΔH/RT)_per_s": 19.1}}, "300 °C": {"log10_of_the_rate_per_s": {"ωB97M-V": -25.4, "PBE0-D3(BJ)": -23.7, "r²SCAN-D4": -23.5, "ωB97M(2)": -25.8, "CCSD(T)": -26.8}, "spread_across_methods_in_powers_of_ten": 3.3, "in_ωB97M-V": {"set_by": "the products' parting", "ΔH_kJ_per_mol": 488, "log10_of_the_prefactor_of_exp(−ΔH/RT)_per_s": 19.1}}, "400 °C": {"log10_of_the_rate_per_s": {"ωB97M-V": -18.7, "PBE0-D3(BJ)": -17.2, "r²SCAN-D4": -17.1, "ωB97M(2)": -19.0, "CCSD(T)": -19.9}, "spread_across_methods_in_powers_of_ten": 2.8, "in_ωB97M-V": {"set_by": "the products' parting", "ΔH_kJ_per_mol": 487, "log10_of_the_prefactor_of_exp(−ΔH/RT)_per_s": 19.1}}}, "species": [{"species": "HfCl(OMe)3", "name": "chlorotrimethoxohafnium", "formula": "C3H9ClHfO3", "spin": "singlet", "starts_relaxed": {"by the learned potential": 32, "by DFT, until clearly higher": 1}, "in_PBE0-D3(BJ)": {"bonds_to_the_centre": [{"ligand": "Cl", "count": 1, "distances_Å": {"Hf–Cl": 2.37}, "bond_order": 0.88, "relaxed_force_constant_N_per_m": 212, "ligand's_intrinsic_charge_e": -0.45}, {"ligand": "OMe", "count": 3, "distances_Å": {"Hf–O": 1.898}, "bond_order": 1.02, "relaxed_force_constant_N_per_m": 434, "ligand's_intrinsic_charge_e": -0.35}], "angles_degrees": {"Cl–Hf–O": [109], "O–Hf–O": [110]}, "centre's_charge_e": {"intrinsic": 1.5, "Bader": 2.62}, "dipole_moment_D": 3.51, "highest_filled_level_eV": -7.99, "orbital_gap_eV": 7.58, "zero_point_energy_kJ_per_mol": 329.4, "entropy_at_298_K_J_per_mol_K": 497, "strongest_harmonic_infrared_bands_[cm⁻¹,km/mol]": [[502, 172], [1224, 1329], [1272, 180], [3015, 316], [3086, 187]], "atoms_Å": "Hf 0.000 0.000 0.000; Cl -2.007 1.260 -0.054; C 2.527 1.802 -1.073; O 1.428 1.080 -0.628; H 2.223 2.809 -1.372; H 2.989 1.311 -1.935; H 3.278 1.889 -0.281; C -0.244 -2.661 -1.909; O -0.191 -1.525 -1.114; H -0.122 -3.564 -1.303; H -1.209 -2.719 -2.422; H 0.547 -2.642 -2.665; C 0.669 -0.985 3.061; O 0.342 -0.546 1.785; H -0.041 -0.589 3.791; H 1.673 -0.650 3.340; H 0.643 -2.077 3.112"}}, {"species": "HfCl(OMe)2", "name": "chlorodimethoxohafnium", "formula": "C2H6ClHfO2", "spin": "doublet", "⟨S²⟩_in_ωB97M-V": 0.751, "starts_relaxed": {"by the learned potential": 32, "by DFT, until clearly higher": 1}, "in_PBE0-D3(BJ)": {"bonds_to_the_centre": [{"ligand": "Cl", "count": 1, "distances_Å": {"Hf–Cl": 2.359}, "bond_order": 0.91, "relaxed_force_constant_N_per_m": 213, "ligand's_intrinsic_charge_e": -0.44}, {"ligand": "OMe", "count": 2, "distances_Å": {"Hf–O": 1.889}, "bond_order": 1.08, "relaxed_force_constant_N_per_m": 442, "ligand's_intrinsic_charge_e": -0.33}], "angles_degrees": {"Cl–Hf–O": [121], "O–Hf–O": [118]}, "centre's_charge_e": {"intrinsic": 1.1, "Bader": 2.02}, "centre's_intrinsic_spin_population": 1.04, "dipole_moment_D": 3.43, "highest_filled_level_eV": -4.98, "orbital_gap_eV": 3.32, "zero_point_energy_kJ_per_mol": 220.0, "entropy_at_298_K_J_per_mol_K": 438, "strongest_harmonic_infrared_bands_[cm⁻¹,km/mol]": [[505, 88], [1217, 658], [1250, 262], [3023, 185], [3097, 104]], "atoms_Å": "Hf 0.000 0.000 0.000; Cl -1.220 -1.885 0.723; C 0.797 0.494 -3.141; O 0.433 0.238 -1.823; H 1.583 1.253 -3.184; H 1.167 -0.419 -3.616; H -0.065 0.854 -3.708; C 1.037 2.333 2.055; O 0.571 1.317 1.227; H 0.202 2.937 2.420; H 1.728 2.985 1.515; H 1.560 1.909 2.917"}}, {"species": "OMe", "name": "methoxyl radical", "formula": "CH3O", "smiles": "C[O]", "spin": "doublet", "⟨S²⟩_in_ωB97M-V": 0.754}], "run_times": ["search over shapes, conformers and spins, with the learned potential OrbMol-v2, 3 runs (5 to 17 atoms): 16 to 83 s each on 4 vCPUs (AMD EPYC).", "PBE0-D3(BJ) relaxations and vibrations, in the DFT code, 2 runs (12 to 17 atoms): 272 to 297 s each on 8 vCPUs (AMD EPYC).", "single points in four functionals, with PBE0's charges and bond orders, in the DFT code, 2 runs (12 to 17 atoms): 144 to 153 s each on 8 vCPUs (AMD EPYC).", "PBE0-D3(BJ) relaxations and vibrations, in the DFT code (5 atoms): 26 s on 4 vCPUs (AMD EPYC).", "single points in four functionals, with PBE0's charges and bond orders, in the DFT code (5 atoms): 17 s on 4 vCPUs (AMD EPYC).", "PBE0 single points without and with spin–orbit coupling, in the DFT code (17 atoms): 19 s on 8 vCPUs (AMD EPYC).", "CCSD(T) in a triple-zeta basis, and MP2 in a quadruple-zeta one, in the DFT code (17 atoms): 352 s on 32 vCPUs (Intel Xeon).", "PBE0 single points without and with spin–orbit coupling, in the DFT code, 2 runs (5 to 12 atoms): 7 to 113 s each on 4 vCPUs (AMD EPYC).", "CCSD(T) in a triple-zeta basis, and MP2 in a quadruple-zeta one, in the DFT code (12 atoms): 726 s on 16 vCPUs (AMD EPYC).", "CCSD(T) in a triple-zeta basis, and MP2 in a quadruple-zeta one, in the DFT code (5 atoms): 16 s on 4 vCPUs (AMD EPYC).", "PBE0-D3(BJ) single points of the two unrelaxed fragments, in the DFT code (12 atoms): 25 s on 4 vCPUs (AMD EPYC)."]}